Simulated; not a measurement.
{"formula": "CaPtAs", "space_group": "I4_1md", "property": "optical response and colour of a metal", "method": {"name": "r²SCAN", "program": "dft", "known_error": "In our tests on 21 metals, its reflectance near 633 nm missed the measured one by 4 percentage points in the median, but by 19 to 28 in copper, TiN and AuAl₂, and in an earlier test by 38 in VN."}, "notes": ["The spectrum is that of independent particles, without local fields or spin–orbit coupling. The free electrons' damping isn't calculated, but taken as 0.1 eV. The transitions between bands are smeared by 0.1 eV, and their lifetimes, which would smooth peaks and dips, are left out.", "A reflectance is a flat surface's at normal incidence, and the colour is that of its mirror reflection in daylight. They and ε are means over polarisations. The film is free-standing and has that mean ε, and the sunlight is AM1.5G. The sphere is far smaller than the wavelength, and a value for a range is a mean over photon energy.", "The lowest plasmon is taken as the first energy at which ε₁ rises through zero with an ε₂ under 2, or under 5 if that zero is sharp. The strongest peak of energy loss can lie far higher. Over 8 eV ε₁ often grazes zero, so the plasmon can be many eV wide, and another zero could have counted. Its energy hasn't been tested against measurement."], "structure": {"cell": {"a": 4.193, "c": 43.923}, "sites": [["Ca", "4a", 0, 0, 0], ["Ca", "4a", 0, 0, 0.1663], ["Ca", "4a", 0, 0, 0.3328], ["Pt", "4a", 0, 0, 0.5276], ["Pt", "4a", 0, 0, 0.6936], ["Pt", "4a", 0, 0, 0.8613], ["As", "4a", 0, 0, 0.4721], ["As", "4a", 0, 0, 0.6385], ["As", "4a", 0, 0, 0.8057]], "relaxed_in": "r²SCAN", "starting_structure": "a calculated one from the Materials Project"}, "values": {"unscreened_plasma_energy_of_free_electrons_eV": 3.18, "least_unscreened_plasma_energy_over_polarisations_eV": 2.2, "polarisation_of_plasmon_and_onset": "across c", "lowest_plasmon_eV": 14.13, "interband_onset_eV": null, "reflectance_percent": {"450 nm": 37, "550 nm": 42, "633 nm": 45, "650 nm": 45}, "permittivity_at_633_nm": {"ε1": -3.2, "ε2": 11}, "interband_ε2": {"0.5 eV": 48, "0.75 eV": 23, "1 eV": 19, "1.25 eV": 25, "1.5 eV": 20, "2 eV": 11, "3 eV": 7.7, "5 eV": 5.8}, "plasmonic_quality_−ε1/ε2_at_633_nm": 0.29, "colour_CIELAB": {"L*": 71, "a*": 4, "b*": 6, "C*": 7}, "sunlight_absorbed_by_an_opaque_piece_percent": 49, "daylight_through_a_10_nm_film_percent": 47, "width_of_hyperbolic_range_eV": 0.0, "absorption_of_a_small_sphere_in_water_um2_per_um3": {"400 to 700 nm": 23, "700 to 1350 nm": 9.3}, "mean_interband_ε2_from_800_to_2500_nm": 24}, "ground_state": {"method": "r²SCAN", "program": "dft", "energy_above_hull_meV_per_atom": 7, "magnetic_order": "none"}, "notes_on_the_results": {"notes": ["The free electrons' plasma energy is 3.18 eV (3.6 across c and 2.2 along c). The plasmon is given for light polarised across c, where the crystal conducts best. That polarisation's ε₁ first rises through zero at 1.91 eV, but with an ε₂ of 6.7 that is too damped to count as a plasmon. The lowest zero that is sharp, or has little loss, is the plasmon at 14.13 eV.", "Up to 8 eV, the mean ε₂ of the transitions between bands has local peaks of 25 at 1.2 eV and 8.5 at 3.2 eV. For light polarised across c, the ε₂ of the transitions between bands is already over 1 at 0.3 eV, the lowest energy that is looked at, so no onset is given. A clear window, in which it stays under 1 just above the plasmon, is looked for only where the plasmon lies under 5 eV.", "At 633 nm, by axis, ε is 0.49 + 6.7i across c and −11 + 20i along c. Depending on the polarisation, it reflects 34% across c and 66% along c, a contrast of 32 points.", "Between 0.5 and 5 eV, a small sphere of it in water absorbs with its most prominent peak at 3.49 eV, where its cross-section for each volume is 44 μm² per μm³ and ε is −0.78 + 5.0i for the polarisation that absorbs most. The sphere's plasmon needs ε₁ near −3.5 and a small ε₂.", "From 1.91 eV to 3.60 eV, ε₁ is negative for one polarisation and positive for another, and that is the widest of several such stretches. But to count as hyperbolic it has to be larger in size than ε₂ in both, and no such range is 0.05 eV wide. Within that stretch it comes nearest at 2.68 eV, where ε is 4.7 + 4.9i across c and −6.2 + 6.6i along c.", "The remaining notes are on the crystal's structure and ground state.", "The crystal lies 7 meV per atom above another structure of this formula, one from Alexandria in space group I4_1md too but with its atoms arranged differently."]}, "run_times": {"this_property": ["r²SCAN single point with independent-particle optics (18 atoms, 169 k-points, 170 empty bands): 77 min on 4 vCPUs (AMD EPYC)."]}}